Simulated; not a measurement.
{"formula": "Y2Pd3AgSn4", "space_group": "P-4m2", "property": "relaxed structure and formation energy", "method": {"name": "r²SCAN", "program": "dft", "known_error": "On alloys and other crystals with few anions or none in our tests, it missed measured formation enthalpies by 0.05 eV per atom and volumes by 1.5% on average. Its competing phases and elements may have used any of our builds. Put on one zero, their energies agreed within 0.13 meV per atom in nine of ten, but about one magnetic run in fifty ended in another state."}, "notes": ["The values with spin–orbit coupling rest on a further run, with no atom moved. All the others leave it out.", "The hull is built from a list of measured and predicted phases of these elements, in the same method. Most of those were relaxed by a learned potential and then loosely by DFT, which in a few left the potential's cell as it was.", "In our tests the cohesive energies of 22 transition metals missed by 0.4 eV per atom on average, and a compound carries its elements' errors in proportion.", "The states at the Fermi level are averaged over about 0.1 eV.", "A label such as Pd1 counts that element's sites, in the structure's order.", "The formation energy is relative to hcp Y (ferromagnetic in r²SCAN, unlike the real metal; the moments lower that metal by about 40 meV per Y atom), fcc Pd (ferromagnetic in r²SCAN, unlike the real metal; the moments lower that metal by about 10 meV per Pd atom), fcc Ag and grey Sn.", "Our list of phases has no other structure of this formula, so none was compared.", "r²SCAN puts grey tin, the reference for Sn, about 0.1 eV per atom too far below white tin, the metal (against the real difference in Mehl et al., arXiv:2010.07168). So a metal's formation energy can be about 0.1 eV too high for each Sn atom, as our fit to measured intermetallics also finds, with a wide scatter. That changes its energy above the hull only where elemental Sn is a competing phase."], "structure": {"cell": {"a": 4.388, "c": 11.357}, "sites": [["Y", "2g", 0, 0.5, 0.2435], ["Pd", "1a", 0, 0, 0], ["Pd", "2g", 0, 0.5, 0.6352], ["Ag", "1b", 0.5, 0.5, 0], ["Sn", "1c", 0.5, 0.5, 0.5], ["Sn", "1d", 0, 0, 0.5], ["Sn", "2g", 0, 0.5, 0.8612]], "relaxed_in": "r²SCAN", "before_relaxation": {"source": "a guess, made by putting other elements into a known structure and scaling its cell", "space_group": "P-4m2", "cell": {"a": 4.575, "c": 10.58}, "sites": [["Y", "2g", 0, 0.5, 0.2501], ["Pd", "1a", 0, 0, 0], ["Pd", "2g", 0, 0.5, 0.62], ["Ag", "1b", 0.5, 0.5, 0], ["Sn", "1c", 0.5, 0.5, 0.5], ["Sn", "1d", 0, 0, 0.5], ["Sn", "2g", 0, 0.5, 0.8702]]}}, "values": {"formation_energy_eV_per_atom": -0.638, "energy_above_hull_meV_per_atom": 60, "cohesive_energy_eV_per_atom": 4.28, "band_gap_eV": 0.0, "states_at_fermi_level_per_eV_per_atom": 0.41, "unenhanced_sommerfeld_coefficient_mJ_per_K2_per_mol_of_atoms": 0.97, "density_g_per_cm3": 8.2, "volume_Å3_per_atom": 21.87, "magnetic_order": "none", "formation_energy_with_spin_orbit_eV_per_atom": -0.636, "band_gap_with_spin_orbit_eV": 0.0, "states_at_fermi_level_with_spin_orbit_per_eV_per_atom": 0.41, "dimensions_of_bonding": 3, "is_polar": false, "nearest_neighbours_Å": {"Pd–Sn": 2.57, "Ag–Sn": 2.7, "Y–Sn": 3.32}, "neighbours": {"Y": "8 Sn (4 at 3.32 and 4 at 3.65 Å), 6 Pd (4 at 3.39 and 2 at 3.53 Å) and 2 Ag at 3.53 Å [1 more Sn at 4.34 Å]", "Pd1": "4 Sn at 2.70 Å, 4 Ag at 3.10 Å and 4 Y at 3.53 Å", "Pd2": "5 Sn (1 at 2.57 and 4 at 2.68 Å) and 4 Y at 3.39 Å", "Ag": "4 Sn at 2.70 Å, 4 Pd at 3.10 Å and 4 Y at 3.53 Å", "Sn1 and Sn2": "4 Pd at 2.68 Å, 4 Sn at 3.10 Å and 4 Y at 3.65 Å [distorted cuboctahedron]", "Sn3": "3 Pd (1 at 2.57 and 2 at 2.70 Å), 2 Ag at 2.70 Å and 4 Y at 3.32 Å"}, "lowest_mixture_of_other_formulas": [{"formula": "PdSn", "space_group": "Pnma", "share_of_atoms": 0.4, "formation_energy_eV_per_atom": -0.503, "structure_is_from": "the Materials Project"}, {"formula": "YAgSn", "space_group": "P6_3mc", "share_of_atoms": 0.3, "formation_energy_eV_per_atom": -0.666, "structure_is_from": "the Materials Project"}, {"formula": "YPdSn", "space_group": "Pnma", "share_of_atoms": 0.3, "formation_energy_eV_per_atom": -0.989, "structure_is_from": "the Materials Project"}], "energy_above_that_mixture_meV_per_atom": 60}, "notes_on_the_results": {"notes": ["DFT reaches this structure both by itself and after a learned potential has taken the relaxation's first steps. No distortion of lower symmetry was looked for, except any that an order of spins or orbitals brings, so the crystal may be unstable against one.", "No lower state came from starting with parallel or opposed spins."]}, "run_times": {"relaxation_and_ground_state": ["The learned potential PET-MAD, first guess at the structure, which DFT may not use (10 atoms): 16 s on 4 vCPUs (AMD EPYC).", "r²SCAN single point, 10 runs: from 13 s (10 atoms, 144 k-points, light settings) to 52 s (20 atoms, 72 k-points, spin-polarised, light settings) on 4 vCPUs (AMD EPYC), summing to 4.5 min.", "r²SCAN single point, 2 runs (20 atoms, 72 k-points, spin-polarised, light settings): 23 to 27 s each on 16 vCPUs (AMD EPYC).", "r²SCAN relaxation, 2 runs (10 atoms, 6 steps): 18 s (196 k-points) and 18 s (384 k-points) on 16 vCPUs (AMD EPYC).", "r²SCAN relaxation (10 atoms, 72 k-points, 5 steps): 23 s on 4 vCPUs (AMD EPYC).", "r²SCAN single point with band energies (10 atoms, 196 k-points, bands at 121 k-points): 15 s on 16 vCPUs (AMD EPYC).", "r²SCAN single point with density of states (10 atoms, 147 k-points, 1,176-point k-mesh for the density of states): 15 s on 16 vCPUs (AMD EPYC).", "r²SCAN+SOC single point with density of states (10 atoms, 147 k-points, 1,176-point k-mesh for the density of states): 46 s on 16 vCPUs (AMD EPYC).", "Together these used 64 vCPU-minutes."]}}